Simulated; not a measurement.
{"formula": "Mn3CrP6Te2O24", "space_group": "P1", "property": "band gap", "method": {"name": "HSE06, without phonons or spin–orbit coupling, but for the values that name the coupling", "program": "dft", "known_error": "In our tests on 44 magnetic insulators of 3d metals, HSE06 missed the measured gap, mostly an edge of absorption, by 0.7 eV on average, and was usually too wide."}, "notes": ["Those differ slightly, which adds to the error of any difference between the runs, and can by itself fail a check.", "Whether the gap is direct is judged in the zone of the magnetic cell, which is twice as large as the crystal's primitive cell and folds its bands.", "Excitations within a partly filled d shell can absorb light far below this gap.", "That is with the moments along c, and is only an estimate, since a magnet's band edges may be other states in the two methods.", "The remaining notes are on the crystal's structure and ground state.", "r²SCAN+U can choose the wrong magnetic order, or give one to a crystal that really has none.", "With a U, an order of the d orbitals can distort a crystal far more than it really does."], "caution": "The crystal's structure or ground state is in some doubt; see the notes after the results.", "structure": {"cell": {"a": 7.878, "b": 8.14, "c": 9.276, "alpha": 93.84, "beta": 112.7, "gamma": 117.59}, "sites": [["Mn", "1a", 0, 0, 0], ["Mn", "1a", 0.1422, 0.4571, 0.6102], ["Mn", "1a", 0.8289, 0.7527, 0.6255], ["Cr", "1a", 0.7572, 0.2917, 0.0505], ["P", "1a", 0.2471, 0.6681, 0.3544], ["P", "1a", 0.3036, 0.8987, 0.911], ["P", "1a", 0.6099, 0.5228, 0.7986], ["P", "1a", 0.6771, 0.3982, 0.3426], ["P", "1a", 0.8677, 0.1776, 0.7585], ["P", "1a", 0.9239, 0.0739, 0.2959], ["Te", "1a", 0.3963, 0.1274, 0.5091], ["Te", "1a", 0.4785, 0.6482, 0.153], ["O", "1a", 0.0191, 0.1647, 0.4759], ["O", "1a", 0.0699, 0.5028, 0.2013], ["O", "1a", 0.1037, 0.1036, 0.2519], ["O", "1a", 0.119, 0.7676, 0.7403], ["O", "1a", 0.2089, 0.8343, 0.3804], ["O", "1a", 0.2342, 0.9521, 0.0274], ["O", "1a", 0.3161, 0.6069, 0.5088], ["O", "1a", 0.3803, 0.4543, 0.7733], ["O", "1a", 0.4025, 0.77, 0.9884], ["O", "1a", 0.4553, 0.7725, 0.3227], ["O", "1a", 0.4769, 0.0718, 0.8906], ["O", "1a", 0.5258, 0.202, 0.3676], ["O", "1a", 0.6005, 0.4263, 0.6405], ["O", "1a", 0.6192, 0.0728, 0.63], ["O", "1a", 0.621, 0.3621, 0.1638], ["O", "1a", 0.6271, 0.5537, 0.3831], ["O", "1a", 0.7341, 0.4783, 0.942], ["O", "1a", 0.7366, 0.7403, 0.8194], ["O", "1a", 0.7711, 0.1242, 0.1848], ["O", "1a", 0.7811, 0.8385, 0.2539], ["O", "1a", 0.8898, 0.204, 0.933], ["O", "1a", 0.9114, 0.47, 0.4546], ["O", "1a", 0.9436, 0.0413, 0.7379], ["O", "1a", 0.9946, 0.3736, 0.7372]], "relaxed_in": "r²SCAN+U (U = 1.7 eV on Mn and 1 eV on Cr)", "starting_structure": "a calculated one from the Materials Project"}, "values": {"band_gap_eV": 2.63, "gap_type": "direct", "least_direct_gap_eV": 2.63, "band_gap_with_spin_orbit_eV": 2.63, "sizes_of_the_largest_moments_within_atomic_spheres_μB": {"Mn": 4.16, "Cr": 2.41}}, "ground_state": {"method": "r²SCAN+U", "program": "dft", "energy_above_hull_meV_per_atom": 54, "band_gap_eV": 1.3, "band_gap_with_spin_orbit_eV": 1.3, "magnetic_order": "antiferromagnetic", "kind_of_order_is_decided_in_this_method": false}, "notes_on_the_results": {"notes": ["Spin–orbit coupling doesn't change the gap in r²SCAN+U on this structure, and so is taken not to change HSE06's.", "The remaining notes are on the crystal's structure and ground state.", "The crystal's relaxation began in space group R3 with 36 atoms in the primitive cell, and didn't keep that symmetry.", "The magnetic order is undecided, since the lowest states are too close to rank with confidence.", "The gap depends on the order: in r²SCAN+U, though on other k-points, another state, with a net moment of 7.0 μB per formula unit, has a gap that is about 0.1 eV narrower."]}, "run_times": {"this_property": ["HSE06 single point with band energies (72 atoms, 6 k-points, bands at 6 k-points, spin-polarised): 10 min on 32 vCPUs (Intel Xeon).", "PBEsol+U single point (72 atoms, 4 k-points, spin-polarised): 43 s on 4 vCPUs (Intel Xeon).", "PBEsol+U single point (72 atoms, 4 k-points, spin-polarised): 68 s on 16 vCPUs (Intel Xeon).", "PBEsol+U search for the lowest filling of the orbitals (72 atoms, 4 k-points, spin-polarised, light settings): 6.7 min on 4 vCPUs (Intel Xeon).", "HSE06 single point with band energies (72 atoms, 6 k-points, bands at 6 k-points, spin-polarised): 25 min on 32 vCPUs (Intel Xeon).", "Together these used 20 vCPU-hours."]}}